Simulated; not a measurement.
{"formula": "LaYbS3", "space_group": "Pnma", "property": "a calculation that gave no result", "of": {"calculation": "small strains"}, "method": {"name": "small strains, for the crystal as relaxed in r²SCAN", "program": "The DFT code for the ground state"}, "notes": ["The remaining notes are on the crystal's structure and ground state.", "r²SCAN binds trivalent Yb too weakly, by about 0.6 eV for each Yb atom beyond its usual error, and divalent YbCl₂ by 0.4, in our tests against measurement. It also puts Yb's filled 4f levels too high, which narrows the gap of a compound of divalent Yb or closes it.", "The ground state's band edges weren't searched for again with spin–orbit coupling, so its gap with that may be too wide. The ground state's two gaps alone don't show whether spin–orbit coupling has inverted the bands.", "Beside the open 4f shell of trivalent Ce, Eu or Yb, the gap in r²SCAN usually opens at the 4f levels, and was 4 to 8 times too narrow in our tests on five oxides.", "r²SCAN can choose the wrong magnetic order, or give one to a crystal that really has none."], "caution": "The crystal's structure or ground state is in some doubt; see the notes after the results.", "structure": {"cell": {"a": 7.418, "b": 9.958, "c": 6.665}, "sites": [["La", "4c", 0.0939, 0.25, 0.463], ["Yb", "4a", 0, 0, 0], ["S", "4c", 0.4531, 0.25, 0.6326], ["S", "8d", 0.1873, 0.5678, 0.6766]], "relaxed_in": "r²SCAN", "starting_structure": "a calculated one from the Materials Project"}, "ground_state": {"method": "r²SCAN", "program": "dft", "energy_above_hull_meV_per_atom": 67, "magnetic_order": "antiferromagnetic", "kind_of_order_is_decided_in_this_method": false}, "notes_on_the_results": {"notes": ["A strained cell's electrons did not reach self-consistency.", "The remaining notes are on the crystal's structure and ground state.", "The crystal's relaxation began in space group Pna2_1 with 20 atoms in the primitive cell, and ended within 0.03 Å of the higher symmetry of space group Pnma.", "Another structure of this formula, a measured one (COD 1532896) in space group Cmcm, lies 15 meV per atom below the crystal.", "The magnetic order is undecided, since the lowest states are too close to rank with confidence."]}, "run_times": {"this_calculation": ["r²SCAN relaxation in a fixed cell for the elastic constants, with its SCF unconverged, 13 runs (40 atoms, 105 k-points, spin-polarised): 25 min to 2.0 h each on 16 vCPUs, summing to 15 h.", "r²SCAN relaxation in a fixed cell for the elastic constants, 5 runs (40 atoms, 105 k-points, spin-polarised): from 48 min (6 steps) to 1.7 h (5 steps) on 16 vCPUs, summing to 6.6 h.", "Together these used 341 vCPU-hours."]}}